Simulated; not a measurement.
{"formula": "Ba4Nb2O9", "space_group": "P-3m1", "property": "Seebeck coefficient against doping and temperature", "of": {"carriers": "holes"}, "method": {"name": "Boltzmann equation at a constant relaxation time, on HSE06's bands with spin–orbit coupling, as our own script fitted them to its levels and r²SCAN's", "program": "The DFT code and BoltzTraP2 26.3.1", "known_error": "In our only tests with gaps over 1 eV in r²SCAN, on three oxides and TiCoSb, whose gaps reach 2.2 eV, it fell short of all 14 measured coefficients, typically by a third. Our checks add no k-points between the lines that a note describes, so a value can occasionally be off by several times what they show, above all where many bands cross near an edge, as in a supercell."}, "notes": ["Each mass is that of one parabolic band with as many holes and the same conductivity or Seebeck coefficient.", "The values without an axis are for grains of all orientations side by side.", "While one sign of carrier conducts, the coefficient depends on how the relaxation time changes with energy, and not on its length. The second set of values has scattering in proportion to the density of states, which in doped crystals missed measurements by more, nearly always falling short, and sometimes had the wrong sign.", "Doping only moves the Fermi level in the static crystal's bands, which is crude at 10²¹ per cm³. Phonon drag and polarons are left out, and whether the crystal can be so doped or so heated isn't calculated.", "The remaining notes are on the crystal's structure and ground state.", "In a wide-gap oxide of Ti, V, Nb, Ta, Mo or W, the gap in r²SCAN is typically 0 to 15% below the measured edge of absorption, by our tests."], "caution": "Some of these results are doubtful; see the notes after them.", "values": {"net_doping_per_cm3": [1e+18, 1e+19, 1e+20, 1e+21], "seebeck_coefficient_microvolt_per_K": {"300 K": [703, 505, 314, 158], "600 K": [807, 609, 412, 220], "900 K": [847, 648, 450, 253]}, "seebeck_coefficient_with_scattering_by_density_of_states_microvolt_per_K": {"300 K": [610, 412, 219, 72], "600 K": [739, 541, 345, 171], "900 K": [804, 605, 408, 220]}, "seebeck_coefficient_by_axis_microvolt_per_K": {"a": {"300 K": [698, 501, 309, 157], "600 K": [808, 610, 412, 222], "900 K": [848, 650, 451, 255]}, "c": {"300 K": [776, 578, 381, 169], "600 K": [799, 600, 401, 196], "900 K": [829, 631, 432, 233]}}, "conductivity_over_relaxation_time_1e18_per_ohm_m_s": {"300 K": [0.0087, 0.087, 0.85, 7.3], "600 K": [0.0067, 0.067, 0.66, 6.3], "900 K": [0.0058, 0.058, 0.58, 5.6]}, "conductivity_over_relaxation_time_by_axis_1e18_per_ohm_m_s": {"a": {"300 K": [0.012, 0.12, 1.2, 10], "600 K": [0.0093, 0.093, 0.93, 8.7], "900 K": [0.0081, 0.081, 0.81, 7.8]}, "c": {"300 K": [0.0015, 0.015, 0.16, 1.9], "600 K": [0.0014, 0.014, 0.14, 1.4], "900 K": [0.0011, 0.011, 0.11, 1.1]}}, "fermi_level_below_the_valence_band_top_eV": {"300 K": [-0.14, -0.08, -0.02, 0.06], "600 K": [-0.36, -0.24, -0.12, 0.01], "900 K": [-0.59, -0.41, -0.23, -0.04]}, "conductivity_mass_in_electron_masses": {"300 K": [3.2, 3.2, 3.3, 3.9], "600 K": [4.2, 4.2, 4.2, 4.5], "900 K": [4.9, 4.9, 4.9, 5.1]}, "seebeck_mass_in_electron_masses": {"300 K": [5.1, 5.1, 5.3, 6.6], "600 K": [5.7, 5.7, 5.7, 5.7], "900 K": [5.1, 5.1, 5.1, 5.0]}, "highest_power_factor_over_relaxation_time_1e10_W_per_m_K2_s": {"300 K": 18, "600 K": 30, "900 K": 36}, "doping_at_that_power_factor_per_cm3": {"300 K": 1e+21, "600 K": 1e+21, "900 K": 1e+21}, "seebeck_coefficient_at_that_power_factor_microvolt_per_K": {"300 K": 158, "600 K": 220, "900 K": 253}, "gap_of_these_bands_eV": 4.49}, "structure": {"cell": {"a": 5.941, "c": 8.32}, "sites": [["Ba", "1a", 0, 0, 0], ["Ba", "1b", 0, 0, 0.5], ["Ba", "2d", "1/3", "2/3", 0.2539], ["Nb", "2d", "1/3", "2/3", 0.8375], ["O", "3e", 0.5, 0, 0], ["O", "6i", 0.1747, 0.8253, 0.7251]], "relaxed_in": "r²SCAN", "starting_structure": "a calculated one from the Materials Project"}, "ground_state": {"method": "r²SCAN", "program": "dft", "energy_above_hull_meV_per_atom": 26, "magnetic_order": "none"}, "notes_on_the_results": {"notes": ["The bands are r²SCAN's, corrected by a fit to HSE06's own levels at 36 k-points. Near the edges the fit misses a point that is left out of it by about 2 meV, on average.", "The bands have a gap of 4.49 eV, against a gap of 3.49 eV in r²SCAN with spin–orbit coupling.", "Within 0.3 eV of their top, the valence bands have maxima at A (one valley), at Γ (one valley, 0.09 eV lower), at Γ (one valley, 0.14 eV lower) and at A (one valley, 0.28 eV lower). Valleys with a barrier of under 15 meV between them count as one. Where two bands cross, the interpolation can make the crossing look like a valley.", "The sums count the calculated bands' states within 1.2 eV of the band edges, with BoltzTraP2's limit on the Fermi function's argument (fd._FD_XMAX) set to 60. For the second set, our script finds the mean squared velocity at each energy in bins of 0.005 meV, on up to eight randomly shifted k-meshes.", "BoltzTraP2 interpolated the bands from 330 k-points that symmetry leaves distinct, and misses further points near the edges by about 1 meV. The crystal's lattice planes lie up to 8.3 Å apart, so each k-point near a band edge was put on a line of 20 across the zone, at right angles to those planes. As a check, the sums were repeated with lines of half as many, and with a Fourier series that is smoother from one line to the next, each time with other random shifts. That changes the given tables of Seebeck coefficients and conductivities by 1% or less, with a coefficient's size taken as at least 86 μV/K and at most 500.", "The highest power factor is sought among the dopings of 10¹⁷ to 10²¹ per cm³ that give the coefficient the carriers' own sign, and leave the Fermi level within 0.5 eV of the gap. At 300, 600 and 900 K it is still rising at one of those limits.", "The remaining notes are on the crystal's structure and ground state.", "The crystal lies 26 meV per atom above another structure of this formula, one from the Materials Project in space group P6_3/m."]}, "run_times": {"this_property": ["r²SCAN+SOC single point with band energies, 4 runs (15 atoms, 36 k-points): from 9 s (bands at 6 k-points) to 33 s (bands at 67 k-points) on 16 vCPUs (AMD EPYC), summing to 86 s.", "Gaussian-process model of a hybrid's correction to the bands, 3 runs: 1 to 2 s each on 4 vCPUs (Intel Xeon), summing to 5 s.", "HSE06+SOC single point with band energies, 2 runs (15 atoms, 18 k-points, light settings): 2.5 min (bands at 12 k-points) and 3.1 min (bands at 18 k-points) on 16 vCPUs (AMD EPYC).", "r²SCAN+SOC single point with band energies, 2 runs (15 atoms, 36 k-points, bands at 104 k-points): 36 to 37 s each on 16 vCPUs (Intel Xeon).", "BoltzTraP2, band interpolation and Boltzmann transport, 3 runs (15 atoms, 16 bands): from 33 s (330 irreducible k-points) to 38 s (170 irreducible k-points) on 4 vCPUs (AMD EPYC), summing to 1.8 min.", "BoltzTraP2, band interpolation and search for valleys (15 atoms, 16 bands, 128 irreducible k-points): 4 s on 4 vCPUs (AMD EPYC).", "Together these used 2.3 vCPU-hours."]}}